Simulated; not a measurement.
{"formula": "Ca2AgAu3", "space_group": "Cm", "property": "electric field gradients and quadrupole couplings", "method": {"name": "r²SCAN", "program": "dft", "known_error": "These runs use's own PAW data, which differ from the ground state's."}, "notes": ["The gradients are for atoms at rest. Vzz is the tensor's principal value of largest size. A coupling is the size of eQVzz/h, for the isotope's tabulated quadrupole moment Q (Stone, IAEA, INDC(NDS)-0833, 2021). A site's number counts its element's sites in the structure's order.", "Spin–orbit coupling is left out, which can move the gradients at and beside Au. In our tests it moved some heavy elements' by next to nothing, and Bi's in Bi₂Se₃ by over half."], "caution": "Some of these results are doubtful; see the notes after them.", "structure": {"cell": {"a": 10.758, "b": 4.6, "c": 7.102, "beta": 129.96}, "sites": [["Ca", "2a", 0, 0, 0], ["Ca", "2a", 0.0885, 0, 0.5899], ["Ag", "2a", 0.3806, 0, 0.189], ["Au", "2a", 0.3831, 0, 0.5994], ["Au", "2a", 0.6996, 0, 0.406], ["Au", "2a", 0.7069, 0, 0.994]], "relaxed_in": "r²SCAN", "starting_structure": "a calculated one from the Open Quantum Materials Database"}, "values": {"sites": {"Ca1": {"Vzz_1e21_V_per_m2": -0.38, "asymmetry": 0.9, "isotope": "43Ca", "quadrupole_coupling_size_MHz": 0.379, "highest_NQR_line_MHz": 0.074}, "Ca2": {"Vzz_1e21_V_per_m2": 0.75, "asymmetry": 0.36, "isotope": "43Ca", "quadrupole_coupling_size_MHz": 0.744, "highest_NQR_line_MHz": 0.157}, "Ag": {"Vzz_1e21_V_per_m2": 6.53, "asymmetry": 0.39}, "Au1": {"Vzz_1e21_V_per_m2": 19.1, "asymmetry": 0.39, "Vzz_axis": "at 87° to its shortest bond (to Au)", "isotope": "197Au", "quadrupole_coupling_size_MHz": 253, "highest_NQR_line_MHz": 130}, "Au2": {"Vzz_1e21_V_per_m2": 16.0, "asymmetry": 0.24, "Vzz_axis": "towards a neighbouring Au", "isotope": "197Au", "quadrupole_coupling_size_MHz": 212, "highest_NQR_line_MHz": 107}, "Au3": {"Vzz_1e21_V_per_m2": 17.4, "asymmetry": 0.59, "Vzz_axis": "at 87° to its shortest bond (to Ag)", "isotope": "197Au", "quadrupole_coupling_size_MHz": 231, "highest_NQR_line_MHz": 122}}}, "ground_state": {"method": "r²SCAN", "program": "dft", "energy_above_hull_meV_per_atom": 15, "magnetic_order": "none"}, "notes_on_the_results": {"notes": ["By Löwdin's projections in the DFT code, Au1's d orbitals hold 9.74 electrons, and dxy + dx²−y² − (dxz + dyz)/2 − dz² is −0.01, with z along the axis of Vzz; Au2's d orbitals hold 9.75 electrons, and dxy + dx²−y² − (dxz + dyz)/2 − dz² is −0.02, with z along the axis of Vzz; Au3's d orbitals hold 9.75 electrons, and dxy + dx²−y² − (dxz + dyz)/2 − dz² is −0.01, with z along the axis of Vzz. These counts move charge from anions to cations, so they compare only between sites with like neighbours, and to about 0.03 electron. A positive imbalance makes Vzz more positive, but uneven p orbitals, which aren't counted, often outweigh it.", "The gradient at Au1, Au2 and Au3 is less sure than the known error says. Those of linear gold(I) were 11 to 38% too small, and those of square-planar gold(III) up to 1.9 mm/s off, most of all where the measured one is near zero.", "At Ca1, Ca2 and Ag, a coarser mesh of k-points may change the gradient by up to a quarter, or by 0.04 × 10²¹ V/m² where it is small.", "Where the asymmetry is near 1, Vzz's sign and axis say little."]}, "run_times": {"this_property": ["r²SCAN single point with electric field gradients (6 atoms, 3,000 k-points): 57 s on 16 vCPUs (Intel Xeon).", "r²SCAN single point with electric field gradients on a coarser k-mesh as a check (6 atoms, 1,440 k-points): 91 s on 4 vCPUs (Intel Xeon).", "r²SCAN single point (6 atoms, 648 k-points): 30 s on 4 vCPUs (AMD EPYC).", "Together these used 23 vCPU-minutes."]}}